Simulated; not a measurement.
{"formula": "BaSe", "space_group": "Fm-3m", "property": "the elastic constants, and the bulk, shear and Young's moduli", "method": {"name": "small strains, starting from the crystal as relaxed in r²SCAN+D3", "program": "our DFT code", "run_in": "r²SCAN+D3", "as_run": ["Our DFT code strained the relaxed crystal, in r²SCAN+D3."], "in_general": "The cell is strained slightly along each independent direction, its atoms are relaxed, and the elastic constants are read from the stresses, in the ground state's own method and magnetic order. The moduli are Hill's means for a dense polycrystal at 0 K. They say how a perfect crystal gives at first, and nothing of when it yields or breaks. Our DFT code, VASP or ABINIT gives the forces and stresses, and our own scripts fit the constants to them. Outside our DFT code they also relax the atoms, and they correct VASP's stress for its cutoff."}, "notes": ["Our DFT code strained the relaxed crystal, in r²SCAN+D3."], "values": {"bulk_modulus_in_GPa": 40, "shear_modulus_in_GPa": 24, "Young's_modulus_in_GPa": 59}, "structure": {"cell": {"a": 6.611}, "sites": [["Ba", "4a", 0, 0, 0], ["Se", "4b", 0.5, 0.5, 0.5]], "relaxed_in": "r²SCAN+D3", "starting_structure": "a measured one from the Crystallography Open Database"}, "notes_on_the_results": {"notes": ["Elastic constants in GPa (atoms relaxed under strains of about 1%): C₁₁ = 94.0, C₁₂ = 13.5, C₄₄ = 16.2.", "A polycrystal, by Hill's mean: bulk modulus 40.3 GPa, shear modulus 23.6 GPa, Young's modulus 59.2 GPa, Poisson's ratio 0.26."]}, "run_times": {"this_calculation": ["Our DFT code, r²SCAN+D3 relaxation in a fixed cell for the elastic constants, 2 runs (2 atoms, 6×6×6 k-mesh, 1 step): 9 s each on 4 vCPUs (Intel Xeon)."]}}